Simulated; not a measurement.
{"step": "Ga–H → bare Ga + H on a nearby anion", "site": "a dangling bond on Ga, backed by three N", "place": "0.7 Å into the GaN from interface 1, the Ga face, (0001), of GaN under SiO₂", "stack": "SiO₂ on the polar faces of GaN", "series": ["the step X–H → bare X + H on a nearby anion (X is the site's own atom), at the dangling bonds in a stack of SiO₂ on the polar faces of GaN"], "model": "The clean cell has 266 atoms and is 11.5 × 11.5 Å in the plane. It repeats 12 Å of GaN and 13 Å of amorphous SiO₂, with no vacuum. In the plane the GaN has r²SCAN's lattice constant (a = 3.184 Å). The film is one small, fully bonded network of about 2.3 g/cm³, which stands in for the glass. Interface 1 has 12 Ga–O bonds to the film. Interface 2 has seven N–Si and four N–Ga bonds to the film, with four Ga atoms in the film beside it. Both faces' bonding was chosen by counting electrons, to fill every bond and to offset the crystal's polarisation. The cell has one threefold Ga atom and three threefold O atoms. The cell is one of 48 networks that were annealed by switching bonds under a model of springs, with six H atoms on chosen sorts of site. The learned potential PET-MAD relaxed the lowest, and r²SCAN chose among eight for a low energy, a clean gap, a small field in the channel and a usual density. The cell was aged until 47 anneals and pushes with PET-MAD proposed nothing that r²SCAN put 0.01 eV lower. r²SCAN then relaxed its atoms and its period. A real interface has many local structures, and this is only one.", "method": "Plane-wave PAW DFT in our DFT code, with waves that fade out about a cutoff of 510 eV and end at 561, the one k-point (¼, ¼, ¼) and 0.01 eV of Gaussian smearing. A model of springs sketched routes for this step, with its possible partners and the sides from which they meet. A learned potential followed those, and proposed 4 routes. The meta-GGA r²SCAN took a single point at each one's top, and relaxed the ends of the lowest 2, with all atoms free in a fixed lattice. It ran a climbing-image nudged elastic band of five inner images on 1 of them. The screened hybrid HSE06 then relaxed that route's ends and band again. The values in the double range-separated hybrid HISS are single points on HSE06's structures. The values in the GGA RPBE are single points on r²SCAN's structures. The periodic images of each stage's fitted dipole are removed by this study's own model of layered dielectrics. Every functional's start, top and end were solved with a search for lower electronic states. This is one step at one site of one model, and another mechanism can be lower. The energies have no vibrations, tunnelling or temperature.", "known_errors": "Against 10 measured activation energies of H₂'s reaction with dangling bonds and of the H's loss, with zero-point terms, HSE06 was 0.35 eV off on average (16% of their size). That missed our marks, but beat predicting no change between like cases. The others' mean misses were: HISS 0.36 eV (17%), r²SCAN 0.39 eV (18%). At the Si and Ge of a channel, its barriers counted from H₂ in the gas were on average 0.33 eV too low (21%), and its energies to free an H atom 0.48 eV too high (18%). Some of the measured barriers count from H₂ dissolved in the oxide, which could move that first error by 0.1 eV (6%) either way. Those are all in Si, SiGe, SiC or SiO₂, and no other material's, passivant's or step's energy was checked. In 162 cases drawn at random, a wider search from another seed found a top over 0.1 eV lower in r²SCAN for 11, by up to 1.05 eV (65% of its barrier). In 124 cases, VASP's r²SCAN barrier on the same structures differed by 0.01 eV on average (0.9%).", "notes": ["In r²SCAN the end lies under 0.03 eV below the top, and so is hardly a minimum."], "conventions": "The reaction energy is the end's less the start's. Each is this route's own local minimum, with the reactants or the products side by side, and their lowest form can lie well under it. Atoms keep their numbers in the clean stack, but for added ones and the site's own H, which follow those, and z runs across the layers. Each near atom is given in one periodic image, so a bond may cross the cell's edge. An IAO charge is an atom's charge in our DFT code's intrinsic atomic orbitals.", "bonds_in_HSE06": {"broken": ["Ga141–H267", "Ga149–O152"], "formed": ["O152–H267"]}, "barrier_eV": {"HSE06": 1.71, "HISS": 1.9, "r²SCAN": 1.69, "RPBE": 1.45}, "reverse_barrier_eV": {"HSE06": 0.05, "HISS": 0.08, "r²SCAN": 0.02, "RPBE": 0.03}, "reaction_energy_eV": {"HSE06": 1.66, "HISS": 1.82, "r²SCAN": 1.67, "RPBE": 1.42}, "agreement_of_the_functionals": {"spread_of_the_barrier": "0.45 eV, or 26% of HSE06's barrier", "all_give_the_reaction_energy_one_sign": true}, "paths": {"HSE06": {"distance_along_it_angstrom": [0.0, 0.52, 1.13, 1.62, 2.3, 2.85, 3.22], "uncorrected_energy_eV": [0.0, 0.05, 0.09, 0.14, 0.79, 1.71, 1.66], "lengths_angstrom": {"Ga141–H267": [1.53, 1.53, 1.52, 1.53, 1.58, 1.93, 2.2], "Ga149–O152": [2.1, 2.37, 2.93, 3.19, 3.24, 3.21, 3.25], "O152–H267": [2.69, 2.68, 2.65, 2.46, 1.81, 1.17, 1.02]}}, "r²SCAN": {"distance_along_it_angstrom": [0.0, 0.52, 1.15, 1.65, 2.35, 2.93, 3.18], "uncorrected_energy_eV": [0.0, 0.06, 0.1, 0.15, 0.8, 1.69, 1.67], "lengths_angstrom": {"Ga141–H267": [1.52, 1.52, 1.52, 1.52, 1.57, 1.96, 2.15], "Ga149–O152": [2.1, 2.37, 2.95, 3.21, 3.25, 3.23, 3.25], "O152–H267": [2.68, 2.67, 2.64, 2.48, 1.81, 1.15, 1.04]}}}, "hydrogen's_vibrations_in_r²SCAN": {"moving_atoms_with_all_others_held": ["H267"], "harmonic_modes_per_cm": {"start": [585, 689, 2103], "top": ["526i", 862, 1319], "end": [732, 1057, 2170]}, "zero_point_energy_to_add_eV": {"barrier": {"H": -0.074, "D": -0.052}, "reverse_barrier": {"H": -0.11, "D": -0.078}, "reaction_energy": {"H": 0.036, "D": 0.026}}}, "rates": {"about": "Estimates as (kT/h) exp(−barrier/kT), with any zero-point term above, and with no entropy or tunnelling. They are for atoms that already lie as at that end, so the supply of a reactant isn't in them. A barrier under 0.15 eV has none, nor has a path with no top between its ends, or an end that is held or that lies over a dip. The isotope ratio is from the harmonic partition functions of the modes above. An error of 0.1 eV is a factor of 18 at 125 °C, and of 6 at 400 °C.", "forward at 125 °C": {"log10_per_second": {"HSE06": -7.8, "HISS": -10.2, "r²SCAN": -7.5, "RPBE": -4.5}, "spread_in_decades": 5.7, "rate_over_that_with_D_for_every_moving_H": 2.2}, "forward at 400 °C": {"log10_per_second": {"HSE06": 0.9, "HISS": -0.5, "r²SCAN": 1.0, "RPBE": 2.8}, "spread_in_decades": 3.3, "rate_over_that_with_D_for_every_moving_H": 1.7}}, "electrons_in_HSE06": {"gap of GaN, eV": 3.21, "start": {"iao_charges": {"H267": -0.09, "Ga141": 0.65, "O152": -0.81}, "localised orbitals over the valence edge of GaN": [{"eV": -0.14, "spin": "both", "filling": 1.0, "largest_shares": {"H267": 0.17, "N125": 0.1, "H156": 0.07, "N123": 0.06}}]}, "top": {"iao_charges": {"H267": 0.26, "Ga141": 0.34, "O152": -0.77}, "localised orbitals over the valence edge of GaN": [{"eV": 2.05, "spin": "both", "filling": 1.0, "largest_shares": {"Ga141": 0.3, "H267": 0.23, "N123": 0.09, "O152": 0.08}}]}, "end": {"iao_charges": {"H267": 0.36, "Ga141": 0.28, "O152": -0.75}, "localised orbitals over the valence edge of GaN": [{"eV": 2.34, "spin": "both", "filling": 1.0, "largest_shares": {"Ga141": 0.37, "H267": 0.15, "N123": 0.09, "N125": 0.07}}]}}, "ends_in_HSE06": {"start": [{"atom": "H267", "bonds_angstrom": {"Ga141": 1.531}}, {"atom": "Ga141", "bonds_angstrom": {"H267": 1.531, "N125": 1.94, "N123": 1.964, "N126": 1.988}, "bond_angles_degrees": [105.4, 105.5, 106.8, 109.1, 114.4, 114.8]}, {"atom": "O152", "bonds_angstrom": {"Si201": 1.635, "Ga148": 1.942, "Ga149": 2.103}, "bond_angles_degrees": [89.7, 121.5, 127.4]}], "end": [{"atom": "H267", "bonds_angstrom": {"O152": 1.02}}, {"atom": "Ga141", "bonds_angstrom": {"N125": 2.083, "N126": 2.132, "N123": 2.175}, "bond_angles_degrees": [96.7, 97.7, 97.8]}, {"atom": "O152", "bonds_angstrom": {"H267": 1.02, "Si201": 1.675, "Ga148": 1.957}, "bond_angles_degrees": [106.7, 123.2, 124.8]}]}, "near_atoms_in_HSE06_angstrom": {"start": {"H267": [1.05, 0.75, -0.06], "O152": [-1.47, -0.15, -0.3], "Ga141": [1.27, 0.81, -1.57], "Ga148": [-1.0, -1.35, -1.75], "N123": [-0.4, 0.33, -2.49], "Si201": [-2.49, -0.62, 0.89], "O259": [2.19, -0.72, 1.96], "O260": [-2.48, 0.63, 1.93], "Ga149": [-1.75, 1.4, -1.69], "H156": [2.1, -2.26, -0.04], "Ga138": [2.1, -2.2, -1.57], "N125": [2.61, -0.43, -2.25], "O219": [2.53, 1.87, 1.58], "O242": [-1.95, -1.94, 1.62], "N122": [0.28, -2.76, -2.15], "O247": [-3.91, -0.89, 0.21], "O154": [0.86, 3.57, 0.31], "Si197": [3.31, 0.47, 1.77], "N126": [1.75, 2.61, -2.26], "N130": [-2.74, -1.99, -2.29], "Ga142": [0.48, 3.84, -1.43], "N133": [-3.59, 1.08, -2.18], "Ga146": [-4.08, -0.74, -1.58], "Ga143": [4.29, 0.07, -1.39]}, "top, those over 0.1 Å from the start": {"H267": [0.0, 0.0, 0.0], "O152": [-0.91, -0.74, 0.04], "Ga141": [1.2, 0.81, -1.28], "N123": [-0.54, 0.33, -2.43], "Si201": [-2.25, -0.77, 1.01], "O260": [-2.26, 0.55, 1.96], "Ga149": [-1.81, 1.6, -1.96], "H156": [2.05, -2.36, -0.04], "O242": [-2.1, -2.07, 1.91], "O247": [-3.56, -0.81, 0.13]}, "end, those over 0.1 Å from the start": {"H267": [-0.18, -0.16, 0.15], "O152": [-0.96, -0.81, 0.06], "Ga141": [1.22, 0.83, -1.24], "N123": [-0.54, 0.32, -2.41], "Si201": [-2.32, -0.81, 1.04], "O260": [-2.29, 0.53, 1.95], "Ga149": [-1.79, 1.61, -1.95], "H156": [2.04, -2.36, -0.05], "O242": [-2.13, -2.1, 1.95], "O247": [-3.61, -0.86, 0.13]}}, "other_routes_in_r²SCAN": ["Its end relaxed to the start's bonds, or most of the way."], "run_times": ["r²SCAN relaxation in our DFT code (266 atoms): 59 s on 16 vCPUs (AMD EPYC).", "r²SCAN single point with a search for lower states in our DFT code, 4 runs (266 atoms): 151 to 546 s each on 16 vCPUs (AMD EPYC, Intel Xeon).", "sketches of the reaction's routes from a model of springs: 5 s on 2 vCPUs (AMD EPYC).", "searches for saddles and their ends with a learned potential, and not DFT (266 atoms): 21 s on one shared H100.", "r²SCAN single point in our DFT code, 4 runs (266 atoms): 50 to 167 s each on 16 vCPUs (Intel Xeon).", "r²SCAN relaxation of a reaction's end in our DFT code, 4 runs (266 atoms): 71 to 214 s each on 16 vCPUs (AMD EPYC, Intel Xeon).", "r²SCAN elastic band in our DFT code (266 atoms): 983 s on 16 vCPUs (Intel Xeon 6975P-C).", "HSE06 relaxation in our DFT code (266 atoms): 371 s on 16 vCPUs (AMD EPYC).", "HSE06 single point with a search for lower states in our DFT code (266 atoms): 41 s on one H200.", "HSE06 relaxation of a reaction's end in our DFT code, 2 runs (266 atoms): 383 to 561 s each on 16 vCPUs (Intel Xeon).", "HSE06 elastic band in our DFT code (266 atoms): 3,258 s on 32 vCPUs (Intel Xeon).", "HSE06 single point with a search for lower states in our DFT code, 3 runs (266 atoms): 710 to 950 s each on 32 vCPUs (AMD EPYC).", "HISS single point with a search for lower states in our DFT code, 3 runs (266 atoms): 807 to 2,736 s each on 32 vCPUs (AMD EPYC, Intel Xeon).", "HISS single point with a search for lower states in our DFT code (266 atoms): 93 s on one H200.", "RPBE single point with a search for lower states in our DFT code, 4 runs (266 atoms): 145 to 210 s each on 16 vCPUs (AMD EPYC, Intel Xeon).", "r²SCAN displacements of hydrogen in our DFT code, 3 runs (266 atoms): 177 to 479 s each on 16 vCPUs (AMD EPYC, Intel Xeon)."]}